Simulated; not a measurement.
{"formula": "Bi3GaO6", "space_group": "Cmc2_1", "property": "point defect", "of": {"defect": "Bi vacancy", "site": ["Bi", "8b", 0.1917, 0.3828, -0.0135]}, "method": {"name": "r²SCAN supercell at one k-point, searched from several starting structures in PBEsol, corrected for its size, and set against HSE06's band edges", "program": "VASP 6.6.1, with our DFT code for the band edges and the permittivity, and pydefect 0.10.1 for the correction", "known_error": "This sort of defect wasn't checked systematically, but donors' levels deeper than 0.1 eV were 0.4 eV from measured ones on average, and anion vacancies' 0.6 eV; formation energies were 0.5 eV off for Schottky and Frenkel pairs, nearly all in halides, and a like calculation of neutral oxygen vacancies was 0.8 eV off."}, "notes": ["The band edges are HSE06's, by our DFT code, 3.7 eV apart. Aligned by the mean electrostatic potential, HSE06's valence-band top lies 0.48 eV below r²SCAN's, and its conduction-band bottom 0.21 eV above r²SCAN's, whose gap is 3.00 eV with the supercell's settings. These values leave out spin–orbit coupling, which narrows the ground state's gap by 0.63 eV. Unless it is said below, a deep level stays put while those edges move, so its depth changes by that edge's shift.", "The remaining notes are on the crystal's structure and ground state.", "With spin–orbit coupling a gap in r²SCAN is usually too narrow, so it needn't be nearer the real one than the gap without."], "caution": "Some of these results are doubtful; see the notes after them.", "values": {"stable_charges": null, "transition_levels": null, "formation_energy_with_fermi_level_at_valence_band_top_eV": null, "formation_energy_with_fermi_level_in_mid_gap_eV": null}, "structure": {"cell": {"a": 9.516, "b": 11.87, "c": 5.447}, "sites": [["Bi", "4a", 0, 0.1005, 0], ["Bi", "8b", 0.1917, 0.3828, -0.0135], ["Ga", "4a", 0, 0.3047, 0.5409], ["O", "4a", 0, 0.276, 0.2131], ["O", "4a", 0, 0.4395, 0.7151], ["O", "8b", 0.1494, 0.0334, 0.2598], ["O", "8b", 0.1634, 0.2492, 0.6943]], "relaxed_in": "r²SCAN", "starting_structure": "a calculated one from the Alexandria database"}, "ground_state": {"method": "r²SCAN", "program": "our DFT code", "energy_above_hull_meV_per_atom": 58, "magnetic_order": "none"}, "notes_on_the_results": {"notes": ["By its imaginary polar vibration the perfect crystal would distort at 0 K, and these numbers are for the undistorted form.", "Charges from +1 to −3 were calculated, in a supercell of 80 atoms whose images lie 10.9 Å apart. There, at one mean-value k-point, away from Γ, VASP relaxed 49 defect structures with PBEsol, and then, with r²SCAN, the best at each charge that the defect held. A relaxation stops, often at its first step in the second functional, once it is predicted to gain under 4 meV more in the first or 8 meV in the second, and that gain is counted. One that runs out of steps may have up to 50 meV left. The size correction (after Kumagai and Oba) uses a static permittivity taken as 25 to over 200 by axis. In our DFT code's perturbation theory with r²SCAN a polar vibration is imaginary, at 93i cm⁻¹, so the crystal has no static permittivity of its own, and that vibration is taken as real and very soft. Of two sites it is on the one that is lowest at a charge of −3, by 0.44 eV in PBEsol. Its other charges were started only there, and on another site its levels may differ.", "The defect's levels aren't settled, since the perfect crystal itself gains by the distortion that the defect sets off.", "What follows is what came out all the same, and none of it is settled. Started from the distortion around one of the defect's states, the perfect supercell falls by 0.51 eV in PBEsol, and each state's energy may hold a gain of that kind. As the Fermi level rises through the gap, the defect's charge goes from +1 to −1, then −3. (+1/−1) lies 0.77 eV above the valence-band top and 2.92 eV below the conduction-band bottom. It takes more than one electron at once (negative U), and there the charge 0 lies 0.23 eV higher. (−1/−3) isn't settled: at a charge of −2, the search for a trapped hole found only one that has at most a quarter of its orbital on any one atom, and whose depth this method can't give. Such a carrier can still be a small polaron that one atom shares with its neighbours. By r²SCAN or r²SCAN+rVV10, with the self-interaction taken out, most that we examined had over two thirds of their orbital on seven atoms. Whatever that state's energy, the charges −1 and −3 cross 1.17 eV above the valence-band top and 2.52 eV below the conduction-band bottom. The charge of −1 may not be stable at all, since the state at a charge of −2 may lie lower.", "At a charge of −3, its 5 nearest O (at first 2.19 to 2.54 Å away) move by up to 0.5 Å outwards. At a charge of −1, its 5 nearest O (at first 2.19 to 2.54 Å away) move by up to 0.6 Å outwards. At a charge of +1, its 5 nearest O (at first 2.19 to 2.54 Å away) move by 0.1 to 0.6 Å outwards.", "Formation energy, not settled: 0.38 eV with the Fermi level in mid-gap (2.04 eV at the valence-band top and −5.16 eV at the conduction-band bottom), under the conditions of growth that favour the defect most, with a chemical potential, counted from the element at 0 K, of −1.56 eV for Bi, in equilibrium with O₂ gas at 1000 K and 1 bar and solid Bi₂O₃ from the Materials Project. Under the conditions that favour it least, it costs 1.56 eV more. Where the energy is below zero, the defect would form until it had moved the Fermi level. These energies put the crystal 58 meV per atom above its competing phases of other formulas, so it is taken as level with them, which narrows the chemical potentials' range or fixes them.", "At a charge of +1 the defect can capture an electron from the conduction-band bottom, which frees 2.70 eV. Its luminescence isn't settled, since its level (+1/0) turns on whether one of its orbitals moves with a band edge, which is in doubt, so these numbers are only for information. The atoms then move, by 8.1 amu^½ Å in mass-weighted distance, and give 0.89 eV to phonons, so the emission peaks at 1.81 eV. Of that relaxation, 0.22 eV is the correction for the cell's size, mostly for the ions' polarisation beyond it. The motion and its forces are only those within the cell. By the forces that set off that motion, the phonons' mean energy is 41 meV, and so the Huang–Rhys factor is 22. That makes the band 0.45 eV wide at half its height in the cold, and 0.55 eV at 300 K. The two states' parabolas cross 0.91 eV up, which is the classical barrier to capture without light. Any error in HSE06's gap passes into these energies. This capture is at the level (+1/0), 0.99 eV above the valence-band top and 2.70 eV below the conduction-band bottom. That isn't among the levels above, since the state at a charge of 0 misses being stable by 0.23 eV where it comes nearest. In that state, with one unpaired electron and 62% of the atoms' spin on three O and one Bi, its 5 nearest O (at first 2.19 to 2.54 Å away) move by up to 0.6 Å outwards.", "At a charge of +1, 0 and −1 at least one starting structure didn't settle, or rearranged the whole cell, and is left out. At a charge of −1 or above, the vacancy's holes can bond the anions around it in many ways. So further starting structures brought those anions together, or moved one towards the empty site. The most promising new structures, if any, were also relaxed in r²SCAN, and count where it finds them clearly lower. A still lower one isn't ruled out.", "These further numbers aren't settled. A state at a charge of −2 isn't counted, since a carrier might trap itself more deeply. If it is counted, then by r²SCAN's own states, at +1, 0, −1, −2 and −3, the metastable (−2/−3) lies 0.60 eV above the valence-band top. A carrier in a wide orbital is counted from its band edge there, and moves with it from r²SCAN to HSE06. The energy of a hole in a wide orbital depends on the cell. At its one k-point, the perfect crystal's highest filled level lies 0.05 eV below the valence-band top. At a charge of −2 the search for a trapped hole found one that is bound by 1.01 eV, but only 24% of it lies on its leading atom. The distortion that traps the hole costs 0.61 eV, so that its light would peak at 2.07 eV.", "The remaining notes are on the crystal's structure and ground state.", "Without spin–orbit coupling, a wide gap in r²SCAN of an oxide of Bi is typically within about 10% of the measured edge of absorption."]}, "run_times": {"this_property": ["Our DFT code, r²SCAN single point (20 atoms, 32 k-points): 12 s on 4 vCPUs (AMD EPYC 9R45).", "Our DFT code, HSE06 single point with band energies (20 atoms, 16 k-points, bands at 3 k-points): 50 s on 16 vCPUs (AMD EPYC).", "Our DFT code, r²SCAN single point with band energies (20 atoms, 54 k-points, bands at 4 k-points): 10 s on 4 vCPUs (AMD EPYC 9R45).", "Our DFT code, r²SCAN DFPT Γ-point phonons, permittivity and Born charges with their ground state (20 atoms, 32 k-points, further k-points of its own for the field's response): 81 s on 16 vCPUs (Intel Xeon).", "pydefect, finite-size charge corrections, 63 runs: 2 to 11 s each on 4 vCPUs, summing to 4.0 min.", "Its runs, timed or not, include those on the perfect crystal, and any on an element, but not those behind its hull of competing phases."]}}